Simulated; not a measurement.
{"formula": "Ca3SiO", "space_group": "Pnma", "property": "point defect", "of": {"defect": "interstitial Si"}, "method": {"name": "HSE06 supercell at one k-point, with the atoms held where r²SCAN left them after a search in PBEsol, and corrected for its size", "program": "VASP 6.6.1, with our DFT code for the band gap and the permittivities, and pydefect 0.10.1 for the correction", "known_error": "This sort of defect wasn't checked systematically, but donors' levels deeper than 0.1 eV were 0.3 eV from measured ones on average, and anion vacancies' 0.5 eV."}, "notes": ["Charges from +4 to −2 were calculated, in a supercell of 80 atoms whose images lie 13.3 Å apart. There, at one mean-value k-point, away from Γ, VASP relaxed 41 defect structures with PBEsol, and then, with r²SCAN, the best at each charge that the defect held. A relaxation stops, often at its first step in the second functional, once it is predicted to gain under 4 meV more in the first or 8 meV in the second, and that gain is counted. One that runs out of steps may have up to 50 meV left. The size correction (after Kumagai and Oba) uses a static permittivity of 28 to 32 by axis, from our DFT code's perturbation theory with r²SCAN. That functional gives this crystal a direct gap of only 0.33 eV, so the permittivity is a rough one, from a coarse k-mesh that avoids the points of high symmetry.", "Each charge's spin was chosen at a k-point that splits degenerate levels, and in PBEsol unless another came close there, so a higher one may be the true one. Only its likeliest places were calculated, so a lower one may have been missed. Only the nearest neighbours are listed, so longer bonds may be left out."], "caution": "Some of these results are doubtful; see the notes after them.", "values": {"host_band_gap_eV": 0.61, "stable_charges": null, "transition_levels": [{"charges": "0/-2", "above_valence_band_eV": null, "below_conduction_band_eV": null}]}, "structure": {"cell": {"a": 6.638, "b": 9.396, "c": 6.656}, "sites": [["Ca", "4c", -0.0016, 0.25, 0.035], ["Ca", "8d", 0.2366, 0.5177, 0.2634], ["Si", "4c", 0.0055, 0.25, 0.5009], ["O", "4a", 0, 0, 0]], "relaxed_in": "r²SCAN", "starting_structure": "a measured one from the Crystallography Open Database"}, "ground_state": {"method": "r²SCAN", "program": "our DFT code", "energy_above_hull_meV_per_atom": 0, "magnetic_order": "none"}, "notes_on_the_results": {"notes": ["VASP then ran HSE06 on two of the defect's structures and on the perfect cell, with the atoms held. Those are the states that were stable in r²SCAN or might become so, and the hybrid hasn't tested any other charge. The valence-band top is the perfect cell's highest level, moved by r²SCAN's step from its k-point to the true top, and the gap of 0.6 eV is HSE06's by our DFT code.", "As the Fermi level rises through the gap, the defect's charge seems to go from 0 to −2. (0/−2) isn't settled: at a charge of −1, the search for a trapped hole found only one that has at most a quarter of its orbital on any one atom, and whose depth this method can't give. Such a carrier can still be a small polaron that one atom shares with its neighbours. By r²SCAN or r²SCAN+rVV10, with the self-interaction taken out, most that we examined had over two thirds of their orbital on seven atoms. Whatever that state's energy, the charges 0 and −2 cross 0.10 eV above the valence-band top and 0.52 eV below the conduction-band bottom. The charge of 0 may not be stable at all, since the state at a charge of −1 may lie lower. No positive state was found to be stable in the gap.", "Counting from the valence-band top, the study from r²SCAN's energies, in the same gap, has (0/−2) unsettled at 0.13 eV. Not all of that study's levels are settled.", "At a charge of 0, with two unpaired electrons and 52% of the atoms' spin on two Si, it has 1 Si at 2.18 Å, and one Si atom has moved 1.1 Å away from it. At a charge of −2, it has 1 Si at 2.30 Å, and one Si atom has moved 1.2 Å away from it.", "At a charge of +2, 0 and −2 at least one starting structure didn't settle, or rearranged the whole cell, and is left out.", "The remaining notes are on the crystal's structure and ground state.", "In r²SCAN, a gap as narrow as this crystal's is often half the real one, or less."]}, "run_times": {"this_property": ["Our DFT code, r²SCAN single point (20 atoms, 24 k-points): 11 s on 4 vCPUs (AMD EPYC).", "Our DFT code, HSE06 single point (20 atoms, 32 k-points): 1.8 min on 16 vCPUs (AMD EPYC).", "Our DFT code, r²SCAN single point with band energies (20 atoms, 54 k-points, bands at 4 k-points): 20 s on 4 vCPUs (AMD EPYC).", "Our DFT code, r²SCAN DFPT permittivity and Born charges with their ground state (20 atoms, 24 k-points): 2.4 min on 16 vCPUs (AMD EPYC).", "Our DFT code, r²SCAN DFPT Γ-point phonons with their ground state (20 atoms, 24 k-points): 23 min on 16 vCPUs (AMD EPYC).", "pydefect, finite-size charge corrections, 46 runs: 2 to 4 s each on 4 vCPUs, summing to 1.9 min.", "Its runs, timed or not, include those on the perfect crystal, and the semilocal search for the defect's structures."]}}